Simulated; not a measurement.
{"material": "Fm-3m Co₂MnSi(110) on Pm-3m Ba₃SnO(110)", "family": "joints between two conductors", "design": {"substrate": "Ba3SnO", "film": "Co2MnSi", "fit": 1}, "method": "One abrupt interface between two stoichiometric slabs in vacuum, at 0 K, with the film strained to the substrate. Indices are on the axes of each space group's standard setting. Each crystal was relaxed beforehand in r²SCAN+rVV10 in VASP. The learned potential PET-MAD ranked its faces and endings, and with D3 chose the arrangement, and but for magnetic metals and some other magnets set the film's thinning and inner displacements and each slab's far face, which DFT holds as they are. r²SCAN+rVV10 in our DFT code (PAW, 480 eV, dipole correction) relaxed up to 6 Å on each side of the interface, and the same atoms of each slab alone, for up to three pairs of endings. The values are those of the pair with the highest work of separation less the cost of its two cuts, which is the potential's less what the bare slabs gain in DFT.", "check_against_measurements": {"summary": "The works were compared with published values for 30 pairs. The 6 pairs of solid elements, whose values rest on estimated surface energies, were 0.27 J/m² off (root mean square), but the 24 of a metal on a carbide, nitride or boride, mostly measured as liquid drops and then raised by 28% (the median by which the solid metals' calculated surface energies exceed their liquids' measured surface tensions), were 1.3 J/m² too high on average, and their differences hardly beat predicting none (1.15 against 1.26 J/m²). The work functions of 41 faces, nearly all of elements, were 0.31 eV off, and 0.11 eV too low on average. Works between other compounds, and the distance, are unchecked. About a fifth of the library was added after this comparison: most of its magnets, ordered alloys and semimetals, every crystal of over 24 atoms, and those with Pr, Nd or a noble gas.", "properties": {"work of separation": {"bar": "missed, with an error in a change of 1.18 J/m², against a bar of 0.45 and 1.44 for predicting no change", "least_change_taken_as_resolved": "1.45 J/m²"}, "contact potential": {"bar": "missed, with an error in a change of 0.41 eV, against a bar of 0.30 and 0.82 for predicting no change", "least_change_taken_as_resolved": "0.45 eV"}}}, "warnings": ["Nothing tests how far the two crystals would react in time, or whether this interface could be grown. Other faces, endings or oxygen contents can give very different values."], "caution": "Some of these results are doubtful; see the notes after them.", "substrate": {"formula": "Ba3SnO", "space_group": "Pm-3m", "lattice_lengths_A": [5.438, 5.438, 5.438], "face": "(110)", "cells_in_the_ending": 1, "outer_planes_before_relaxing": "Ba, BaSnO at 1.9 Å (the cut goes through a plane of Ba₂, and leaves it partly filled, with Ba)", "on_the_relaxed_bare_face": "each element's outermost atom lies at a depth of 0.0 Å for Ba, 1.5 Å for O and 1.7 Å for Sn", "bare_work_function_eV": 1.75}, "film": {"formula": "Co2MnSi", "space_group": "Fm-3m", "lattice_lengths_A": [5.573, 5.573, 5.573], "face": "(110)", "cells_in_the_ending": 1, "outer_planes_before_relaxing": "Co₂MnSi, Co₂MnSi at 2.0 Å", "on_the_relaxed_bare_face": "each element's outermost atom lies at a depth of 0.0 Å for Mn, 0.1 Å for Co and 0.2 Å for Si", "note": "The lattice lengths are the unstrained crystal's, and the bare levels the strained film's.", "bare_work_function_eV": 4.78}, "fit": "2 cells of Co₂MnSi(110) on 1 of Ba₃SnO(110), with [001] along [001], in 41.8 Å² and 63 atoms; the film is strained by −2.4% and −2.4% in the plane and +2.7% along its normal", "values": {"work_of_separation_J_per_m2": 1.18, "shortest_distance_across_A": 3.1, "contact_potential_eV": 3.03}, "standard_errors": {"contact_potential_eV": 0.09}, "definitions": {"work_of_separation_J_per_m2": "The energy to part the interface into two relaxed slabs, with the film still strained.", "shortest_distance_across_A": "The shortest distance between an atom of the substrate and one of the film.", "contact_potential_eV": "The film's work function less the substrate's, on the bare faces that join.", "standard_errors": "Rough allowances for tied endings, a field in a slab, charge in r²SCAN's bands or a semimetal's gap on the k-mesh. They aren't statistical, and leave out the method's own error."}, "search": ["the learned potential PET-MAD, with D3's dispersion, relaxed 32 placings, and has a work of separation of 1.13 J/m² for this one", "Ba₃SnO ends, before relaxing and in one cell of its face, in Ba, BaSnO at 1.9 Å (the cut goes through a plane of Ba₂, and leaves it partly filled, with Ba)", "Co₂MnSi ends, before relaxing and in one cell of its face, in Co₂MnSi, Co₂MnSi at 2.0 Å", "the potential has no spin, and was given Ni in place of Co", "in the search, ferromagnetic Co₂MnSi kept its bulk's structure throughout"], "other_endings": [], "bonding": "shortest distance across 3.10 Å (Co–Ba, the film's atom first); contacts within 1.17 times their covalent radii and 0.7 Å of both atoms' shortest: Co–Ba 9.6 per nm² at 3.10–3.87 Å, Si–Ba 4.8 per nm² at 3.32–3.45 Å, Mn–Ba 2.4 per nm² at 3.41 Å", "structure": {"cell_A": [[5.438, 0.0, 0.0], [0.0, 7.69, 0.0], [0.0, 0.0, 38.4]], "symbols": "Ba Ba Sn O Ba Ba Ba Sn O Ba Ba Ba Sn O Ba Co Co Mn Si Co Co Mn Si Co Co Mn Si Co Co Mn Si Co Co Mn Si Co Co Mn Si Co Co Mn Si Co Co Mn Si Co Co Mn Si Co Co Mn Si Co Co Mn Si Co Co Mn Si", "substrate_atoms": 15, "positions_from_the_learned_potential_A": [[2.71, 6.25, 7.44], [5.43, 3.7, 8.79], [5.44, 7.58, 9.11], [2.72, 4.2, 8.89], [2.72, 1.77, 10.66], [2.72, 5.56, 11.08], [0.0, 0.0, 12.78], [0.0, 3.85, 12.78], [2.72, 0.0, 12.78], [2.69, 5.51, 14.67], [2.77, 1.92, 14.92], [0.22, 3.28, 17.64], [0.05, 7.57, 16.37], [2.53, 3.94, 16.66], [2.77, 6.15, 18.05], [4.27, 0.14, 30.96], [1.55, 0.14, 30.96], [2.91, 2.06, 30.96], [0.19, 2.06, 30.96], [1.55, 2.06, 28.93], [4.27, 2.06, 28.93], [0.19, 0.14, 28.93], [2.91, 0.14, 28.93], [4.27, 0.14, 26.91], [1.55, 0.14, 26.91], [2.91, 2.06, 26.91], [0.19, 2.06, 26.91], [1.55, 2.06, 24.89], [4.27, 2.06, 24.89], [0.19, 0.14, 24.89], [2.91, 0.14, 24.89], [4.27, 0.14, 22.86], [1.55, 0.14, 22.86], [2.91, 2.06, 22.86], [0.19, 2.06, 22.86], [1.55, 2.06, 20.84], [4.27, 2.06, 20.84], [0.19, 0.14, 20.84], [2.91, 0.14, 20.84], [4.27, 3.99, 30.96], [1.55, 3.99, 30.96], [2.91, 5.91, 30.96], [0.19, 5.91, 30.96], [1.55, 5.91, 28.93], [4.27, 5.91, 28.93], [0.19, 3.99, 28.93], [2.91, 3.99, 28.93], [4.27, 3.99, 26.91], [1.55, 3.99, 26.91], [2.91, 5.91, 26.91], [0.19, 5.91, 26.91], [1.55, 5.91, 24.89], [4.27, 5.91, 24.89], [0.19, 3.99, 24.89], [2.91, 3.99, 24.89], [4.27, 3.99, 22.86], [1.55, 3.99, 22.86], [2.91, 5.91, 22.86], [0.19, 5.91, 22.86], [1.55, 5.91, 20.84], [4.27, 5.91, 20.84], [0.19, 3.99, 20.84], [2.91, 3.99, 20.84]], "relaxed_positions_A": [[2.71, 6.25, 7.44], [5.43, 3.7, 8.79], [5.44, 7.58, 9.11], [2.72, 4.2, 8.89], [2.72, 1.77, 10.66], [2.72, 5.56, 11.08], [0.0, 0.0, 12.78], [0.0, 3.85, 12.78], [2.72, 0.0, 12.78], [2.7, 5.52, 14.72], [2.77, 1.9, 14.87], [0.21, 3.26, 17.51], [0.04, 7.48, 16.33], [2.55, 3.9, 16.64], [2.78, 6.15, 18.18], [4.25, 0.25, 30.95], [1.54, 0.25, 30.95], [2.9, 2.17, 30.95], [0.18, 2.17, 30.95], [1.54, 2.17, 28.93], [4.25, 2.17, 28.93], [0.18, 0.25, 28.93], [2.9, 0.25, 28.93], [4.25, 0.25, 26.9], [1.54, 0.25, 26.9], [2.9, 2.17, 26.9], [0.18, 2.17, 26.9], [1.54, 2.17, 24.9], [4.25, 2.17, 24.9], [0.18, 0.25, 24.91], [2.89, 0.25, 24.89], [4.28, 0.25, 22.9], [1.5, 0.25, 22.9], [2.89, 2.17, 22.92], [0.18, 2.17, 22.83], [1.65, 2.18, 20.91], [4.14, 2.18, 20.91], [0.17, 0.28, 20.65], [2.89, 0.22, 20.99], [4.25, 4.09, 30.95], [1.54, 4.09, 30.95], [2.9, 6.02, 30.95], [0.18, 6.02, 30.95], [1.54, 6.02, 28.93], [4.25, 6.02, 28.93], [0.18, 4.09, 28.93], [2.9, 4.09, 28.93], [4.25, 4.09, 26.9], [1.54, 4.09, 26.9], [2.9, 6.02, 26.9], [0.18, 6.02, 26.9], [1.54, 6.02, 24.91], [4.25, 6.02, 24.91], [0.18, 4.09, 24.91], [2.89, 4.09, 24.9], [4.27, 4.09, 22.93], [1.52, 4.09, 22.93], [2.9, 6.02, 22.94], [0.17, 6.02, 22.91], [1.54, 6.02, 21.02], [4.24, 6.02, 21.01], [0.18, 4.07, 20.83], [2.89, 4.14, 20.98]], "largest_force_eV_per_A": 0.07}, "notes_on_the_results": {"warnings": ["Ba₃SnO has few states at its Fermi level, which its faces, strain or doping can therefore move, and it's calculated without spin–orbit coupling. On this k-mesh its slab shows a gap of 0.19 eV, within which that level is unsure, and the standard errors allow half of it."]}, "run_times": ["structure search with the learned potential PET-MAD and D3 (63 atoms): 111 s on 16 vCPUs (Intel Xeon).", "r²SCAN+rVV10 relaxation of a slab in our DFT code, 2 runs (48 to 63 atoms): 140 to 857 s each on 16 vCPUs (Intel Xeon).", "r²SCAN+rVV10 single point of a slab in our DFT code (63 atoms): 393 s on 60 vCPUs (AMD EPYC).", "r²SCAN+rVV10 relaxation of a slab in our DFT code (15 atoms): 48 s on 16 vCPUs (Intel Xeon).", "r²SCAN+rVV10 single point of a slab in our DFT code (15 atoms): 128 s on 16 vCPUs (Intel Xeon).", "r²SCAN+rVV10 single point of a slab in our DFT code (48 atoms): 395 s on 16 vCPUs (Intel Xeon)."]}